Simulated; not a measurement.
{"formula": "Hg3(SeO4)(TeO3)2", "space_group": "P2_1", "property": "refractive index and optical absorption", "method": {"name": "r²SCAN+rVV10 by independent particles, moved to HSE06's gap, without excitons, local fields, phonons or spin–orbit coupling", "program": "dft", "known_error": "In our tests on 54 crystals with direct gaps over 1.2 eV, it missed the refractive index measured below the gap by 3% on average, while Abbe numbers were about a quarter too high, and absorption near the edge was often only half the measured."}, "notes": ["Local fields would lower the index and the absorption most for light polarised perpendicular to its layers. In our tests on four layered semiconductors, that index less the one within the layers was 0.2 to 0.6 too high, so a large birefringence may be half the real one, and a small one many times too small or of the wrong sign. If p, d or f levels of Hg and Te form a band edge, spin–orbit coupling mixes them, which can brighten a weak or forbidden transition, though not one that parity forbids, and can shrink the spread between polarisations.", "The onsets share the error of HSE06's gap. In our tests on 150 semiconductors to which it gave 1 to 4 eV, HSE06 missed the measured gap by 0.3 eV on average, and was up to about 1 eV too narrow in ionic ones.", "Coordinates of k are in the reciprocal axes of the conventional cell.", "The remaining notes are on the crystal's structure and ground state.", "The gap in r²SCAN+rVV10 is typically 20 to 30% too narrow, by our tests."], "structure": {"cell": {"a": 8.344, "b": 5.428, "c": 11.231, "beta": 109.59}, "sites": [["Hg", "2a", 0.0081, -0.0049, 0.3709], ["Hg", "2a", 0.0113, 0.026, 0.8858], ["Hg", "2a", 0.3051, 1, 0.6989], ["Te", "2a", 0.2786, 0.4853, 0.4456], ["Te", "2a", 0.3041, 0.5286, 0.9465], ["Se", "2a", 0.3513, 1.0073, 0.2154], ["O", "2a", 0.086, 0.3758, 0.3123], ["O", "2a", 0.1209, 0.6634, 0.9868], ["O", "2a", 0.147, 0.6878, 0.5161], ["O", "2a", 0.1637, 0.3323, 0.8097], ["O", "2a", 0.2235, 0.8368, 0.2676], ["O", "2a", 0.2623, 0.1907, 0.5314], ["O", "2a", 0.243, 0.1867, 0.0978], ["O", "2a", 0.3217, 0.8235, 0.8638], ["O", "2a", 0.4689, 0.1809, 0.334], ["O", "2a", 0.4761, 0.8221, 0.1689]], "relaxed_in": "r²SCAN+rVV10", "starting_structure": "a calculated one from the Materials Project"}, "values": {"refractive_index_at_long_wavelengths": 2.11, "electronic_permittivity": 4.47, "refractive_index_at_589_nm": 2.19, "refractive_index_at_589_nm_by_polarisation": {"nearly perpendicular to the bc plane": 2.11, "along b": 2.22, "at 6° from c": 2.24}, "birefringence_at_long_wavelengths": 0.122, "birefringence_at_589_nm": 0.134, "abbe_number": 19, "onset_of_direct_absorption_at_1_per_μm_eV": 3.67, "onset_above_band_gap_eV": 0.02, "onset_of_direct_absorption_at_10_per_μm_eV": 4.06, "direct_absorption_at_589_nm_per_μm": 0, "efficiency_of_an_ideal_solar_cell_0.5_μm_thick_by_direct_absorption_percent": 0.6}, "ground_state": {"method": "r²SCAN+rVV10", "program": "dft", "energy_above_hull_meV_per_atom": 40, "magnetic_order": "none"}, "notes_on_the_results": {"notes": ["Every transition is moved up by 0.93 eV, which makes the least direct gap 3.65 eV, as in HSE06. That is also its band gap.", "The transition across r²SCAN+rVV10's least direct gap, at the zone-boundary point k = (0.5, 0, 0), is weak: its Kane energy 2|p|²/m is 0.40 eV, as a mean over polarisations. The first transition at that point whose mean Kane energy is 1 eV or more lies 1.64 eV higher.", "Some polarisation reaches 1 per μm at 3.65 eV, and at 3.78 eV all of them do, a spread of 0.13 eV. The first polarisation lies at 44° from a and the last at 25° from c, 89° apart.", "Up to 11 eV, the mean ε₂, smoothed by 0.1 eV, has peaks of 4.3 at 6.8 eV and 3.4 at 10.0 eV."]}, "run_times": {"this_property": ["HSE06 single point with band energies (32 atoms, 30 k-points, bands at 6 k-points): 62 s on 32 vCPUs (AMD EPYC).", "r²SCAN+rVV10 single point with independent-particle optics (32 atoms, 36 k-points, 18-point k-mesh for the optics, 268 bands, k·p interpolation between the k-points): 53 s on 16 vCPUs (AMD EPYC).", "r²SCAN+rVV10 single point with independent-particle optics (32 atoms, 36 k-points, 1 k-point for the optics, 52 empty bands): 52 s on 16 vCPUs (AMD EPYC).", "Together these used 61 vCPU-minutes."]}}